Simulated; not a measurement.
{"formula": "Ba3Yb2O5Cl2", "space_group": "I4/mmm", "property": "Bader charges", "method": {"name": "r²SCAN, with Bader's analysis of the density", "program": "our DFT code", "known_error": "In our tests on over 100 crystals, our DFT code's and VASP's mean charges of an element differed by 0.01 e in the median, and by about 0.3 e at most, in perchlorates, where our DFT code's match a calculation with all the electrons."}, "notes": ["A Bader charge is not an oxidation state: in a salt it's usually smaller, and in an alloy it also counts how the atoms share the space.", "Our own script averages the atoms' charges, and gives any maximum of the density on a bond between two like atoms of a non-metal or metalloid to those atoms.", "The values leave out spin–orbit coupling.", "The remaining notes are on the crystal's structure and ground state.", "r²SCAN binds trivalent Yb too weakly, by about 0.6 eV for each Yb atom beyond its usual error, and divalent YbCl₂ by 0.4, in our tests against measurement. It also puts Yb's filled 4f levels too high, which narrows the gap of a compound of divalent Yb or closes it.", "Beside the open 4f shell of trivalent Ce, Eu or Yb, the gap in r²SCAN usually opens at the 4f levels, and was 4 to 8 times too narrow in our tests on five oxides.", "With spin–orbit coupling a gap in r²SCAN is usually too narrow, so it needn't be nearer the real one than the gap without.", "r²SCAN can choose the wrong magnetic order, or give one to a crystal that really has none."], "caution": "The crystal's structure or ground state is in some doubt; see the notes after the results.", "values": {"mean_charges_e": {"Ba": 1.56, "Yb": 2.07, "O": -1.43, "Cl": -0.82}, "mean_basin_volumes_Å3": {"Ba": 24.7, "Yb": 12.3, "O": 15.3, "Cl": 30.5}}, "structure": {"cell": {"a": 4.361, "c": 24.844}, "sites": [["Ba", "2a", 0, 0, 0], ["Ba", "4e", 0, 0, 0.1611], ["Yb", "4e", 0, 0, 0.4158], ["O", "2b", 0, 0, 0.5], ["O", "8g", 0, 0.5, 0.0949], ["Cl", "4e", 0, 0, 0.2954]], "relaxed_in": "r²SCAN", "starting_structure": "a calculated one from the Open Quantum Materials Database"}, "ground_state": {"method": "r²SCAN", "program": "our DFT code", "energy_above_hull_meV_per_atom": 0, "magnetic_order": "antiferromagnetic", "kind_of_order_is_decided_in_this_method": false}, "notes_on_the_results": {"notes": ["The remaining notes are on the crystal's structure and ground state.", "The magnetic order is undecided, since the lowest states are too close to rank with confidence.", "The gap depends on the order: in r²SCAN and on the same k-points, another state, with a net moment of 2.0 μB per formula unit, has a gap that is 0.27 eV narrower.", "In its magnetic order, a distortion strains the crystal by up to 0.2%, which is averaged out in the structure that is given."]}, "run_times": {"this_property": ["Our DFT code, r²SCAN single point with Bader charges (24 atoms, 72 k-points, spin-polarised): 1.8 min on 16 vCPUs (AMD EPYC)."]}}